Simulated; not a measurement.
{"formula": "Rb2CuNiCl6", "space_group": "I4/mmm", "property": "refractive index and optical absorption", "method": {"name": "r²SCAN+U by independent particles, moved to HSE06's gap, without excitons, local fields, phonons or spin–orbit coupling", "program": "dft", "known_error": "We have no test on magnets, and in our tests on 54 other crystals with direct gaps over 1.2 eV, it missed the refractive index measured below the gap by 3% on average."}, "notes": ["The onsets share the error of HSE06's gap. In our tests on 44 magnetic insulators of 3d metals, HSE06 missed the measured gap, mostly an edge of absorption, by 0.7 eV on average, and was usually too wide.", "The remaining notes are on the crystal's structure and ground state.", "r²SCAN binds monovalent Cu in halides too weakly against divalent Cu and the metal, by 0.3 to 0.5 eV for each Cu atom in our tests against measurement. So it makes the real CuCl, CuBr and CuI unstable, and halides with less Cu too stable.", "r²SCAN+U can choose the wrong magnetic order, or give one to a crystal that really has none."], "caution": "Some of these results are doubtful; see the notes after them.", "values": {"refractive_index_at_long_wavelengths": 1.96, "electronic_permittivity": 3.86, "refractive_index_at_589_nm": 2.16, "refractive_index_at_589_nm_by_polarisation": {"across c": 2.27, "along c": 1.9}, "birefringence_at_long_wavelengths": 0.208, "birefringence_at_589_nm": 0.368, "abbe_number": null, "onset_of_direct_absorption_at_1_per_μm_eV": 2.63, "onset_above_band_gap_eV": 0.28, "onset_of_direct_absorption_at_10_per_μm_eV": 2.69, "direct_absorption_at_589_nm_per_μm": 0, "efficiency_of_an_ideal_solar_cell_0.5_μm_thick_by_direct_absorption_percent": 8.9}, "structure": {"cell": {"a": 6.794, "c": 10.353}, "sites": [["Rb", "4d", 0, 0.5, 0.25], ["Cu", "2a", 0, 0, 0], ["Ni", "2b", 0, 0, 0.5], ["Cl", "4e", 0, 0, 0.278], ["Cl", "8h", 0.2398, 0.2398, 0]], "relaxed_in": "r²SCAN+U (U = 2.4 eV on Ni)", "starting_structure": "a calculated one from the Alexandria database"}, "ground_state": {"method": "r²SCAN+U", "program": "dft", "energy_above_hull_meV_per_atom": 35, "magnetic_order": "antiferromagnetic", "kind_of_order_is_decided_in_this_method": false}, "notes_on_the_results": {"notes": ["Every transition is moved up by 1.43 eV, which makes the least direct gap 2.52 eV, as in HSE06. The band gap in HSE06 is 2.35 eV, and without phonons nothing is absorbed between the two.", "The transition across r²SCAN+U's least direct gap is forbidden or nearly so: its Kane energy 2|p|²/m is under 0.01 eV. The first transition at that point whose mean Kane energy is 1 eV or more lies 1.90 eV higher.", "Some polarisation reaches 1 per μm at 2.63 eV, and at 2.79 eV all of them do, a spread of 0.16 eV. By axis, it is first reached at 2.63 eV across c and 2.79 eV along c.", "Up to 10 eV, the mean ε₂, smoothed by 0.1 eV, has peaks of 4.4 at 2.9 eV, 3.5 at 4.5 eV, 0.59 at 5.5 eV and 1.1 at 7.2 eV.", "The mean index rises by 0.3736 from 656 to 486 nm, for an Abbe number of 3.1, which doesn't count, since the crystal absorbs at or near those wavelengths.", "Sunlight (AM1.5G) offers 8.2 mA/cm² above the band gap of 2.35 eV, of which a film 500 nm thick on a mirror, with no reflection at its front, absorbs 4.8 by direct transitions. With only the radiative loss of a perfect absorber with that gap, a film's efficiency would be 8.9%. That is as uncertain as the absorption near the edge.", "The shift exceeds the gap that it corrects, so the strength of the absorption near the edge is uncertain. Where that absorption is strong, the index is uncertain too, even at long wavelengths. In a magnet one shift for all transitions is crude, and those within an ion's own shell, which colour many such crystals, are missing.", "The remaining notes are on the crystal's structure and ground state.", "The crystal's relaxation moved far from the starting structure.", "Against the structure on which the magnetic orders were first compared, the lowest one's relaxation strains the crystal by up to 5.0% and shifts atoms by up to 0.19 Å.", "The crystal has moments on Cu, which has no U, and in our tests on such compounds the gap in r²SCAN+U was typically a third of HSE06's."]}, "run_times": {"this_property": ["HSE06 single point with band energies (20 atoms, 18 k-points, bands at 6 k-points, spin-polarised): 34 s on 16 vCPUs (Intel Xeon).", "r²SCAN+U single point with independent-particle optics, 2 runs (20 atoms, 192 k-points, spin-polarised): 43 s (1 k-point for the optics, 40 empty bands) and 26 min (98 empty bands, k·p interpolation between the k-points) on 16 vCPUs (Intel Xeon).", "Together these used 7.4 vCPU-hours."]}}